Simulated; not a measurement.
{"material": "amorphous Si₀.₆Zn₀.₄O₁.₆ on GaN", "family": "amorphous insulators on GaN and silicon carbide", "design": {"channel": "GaN", "host": "Si", "guest": "Zn", "share": 0.4, "nitrogen": 0}, "what": "one cell of amorphous Si₀.₆Zn₀.₄O₁.₆", "formula": "Zn19O75Si28", "method": "Quenched from the melt with the learned potential PET-MAD, which also gave the vibrations, and relaxed with its cell in r²SCAN (our DFT code). The gap with vibrations is from one snapshot, so its difference from the gap at rest is noisy. A gap is at Γ. It passes over one filled level for every 20 anions, and up to as many empty ones that are spread over fewer than ten atoms. The optical permittivity is from r²SCAN in VASP.", "check_against_measurements": {"summary": "Barriers for holes were compared with 18 photoemission values from three groups, mostly of simple oxides on GaN. A change of insulator within one group's values was 0.63 eV off, against 1.03 eV for predicting no change, but among the metal oxides alone it was hardly better than predicting no change. Barriers for electrons failed the same check (1.6 eV off, no better than no change), and oxynitrides, the interface's own dipole and the other properties are unchecked.", "properties": {"barrier for holes": {"bar": "missed, with an error in a change of 0.63 eV, where 0.5 was allowed and predicting no change gives 1.03", "least_change_taken_as_resolved": "0.65 eV"}}, "failed": {"barrier for electrons": "an error in a change of 1.63 eV, against a bar of 0.50 and 1.60 for predicting no change"}}, "known_limit": "Against 12 measured cases on GaN and SiC, ten of this method's conduction edges were within about 0.8 eV, as often high as low. MgO's was about 3 eV too low, and that of an oxide of Al and Ti 1.5 eV too high. So a change in the barrier for electrons between insulators was no better than predicting none.", "caveats": ["By our own rule, a cell is partly crystallised if its cations' strongest Bragg peak is over half a perfect crystal's. Glassy ones have 0.15 to 0.4 of it, and some lie between.", "The hybrid's gaps of these glasses can miss those of real films by about 2 eV either way. Silica's is 9.9 eV against a measured 8.9 (Afanas'ev and Stesmans, 2000), and MgO's barriers on GaN are 2.3 eV for holes and 0.1 for electrons, against a measured 1.2 and 2.8 (Supardan and colleagues, 2019)."], "quench_ps": 14.1, "partly_crystallised": false, "density_g_cm3": 3.029, "optical_permittivity_zz": 2.447, "gap_ev": {"r2scan": 3.628, "hse06": 4.903, "dielectric_dependent_pbe0": 7.322, "dielectric_dependent_pbe0_with_vibrations": 7.096}, "cations": {"Si": {"anions_around": 4.0, "median_bond_angstrom": 1.621}, "Zn": {"anions_around": 4.053, "median_bond_angstrom": 1.999}}, "largest_force_left_ev_angstrom": 0.044, "structure_from_learned_potential": {"lattice_angstrom": [[12.118, 0.0, 0.0], [0.0, 12.118, 0.0], [0.0, 0.0, 12.118]], "sites_fractional": [["O", 0.8869, 0.9375, 0.087], ["O", 0.5599, 0.568, 0.2985], ["O", 0.2603, 0.5304, 0.0839], ["O", 0.654, 0.6557, 0.8245], ["Si", 0.6055, 0.7792, 0.8619], ["O", 0.1797, 0.8499, 0.4975], ["O", 0.6349, 0.1948, 0.8133], ["Si", 0.3312, 0.5472, 0.5439], ["Si", 0.9657, 0.0506, 0.4673], ["Zn", 0.275, 0.7543, 0.3865], ["O", 0.7226, 0.2462, 0.6173], ["O", 0.2216, 0.2597, 0.5625], ["O", 0.8129, 0.6003, 0.4072], ["Si", 0.7997, 0.9345, 0.6279], ["O", 0.0896, 0.6078, 0.9779], ["Si", 0.2919, 0.0178, 0.7642], ["O", 0.0482, 0.9835, 0.3866], ["Zn", 0.47, 0.9238, 0.6707], ["O", 0.3488, 0.3061, 0.7762], ["Si", 0.7332, 0.1688, 0.7254], ["O", 0.9749, 0.3342, 0.2232], ["O", 0.8248, 0.8306, 0.7074], ["O", 0.2916, 0.7128, 0.9795], ["Si", 0.6135, 0.5255, 0.8293], ["O", 0.6343, 0.6321, 0.5523], ["O", 0.9958, 0.4807, 0.3883], ["Si", 0.4077, 0.7589, 0.0338], ["O", 0.1201, 0.4717, 0.7085], ["O", 0.7131, 0.1107, 0.2374], ["O", 0.2553, 0.5225, 0.8716], ["Si", 0.2223, 0.5986, 0.9777], ["Zn", 0.2816, 0.0094, 0.0417], ["O", 0.7404, 0.0393, 0.6879], ["O", 0.4935, 0.056, 0.2765], ["Si", 0.8187, 0.4258, 0.9553], ["Zn", 0.0196, 0.8587, 0.0279], ["O", 0.9392, 0.7469, 0.9467], ["O", 0.9351, 0.3786, 0.699], ["Si", 0.2347, 0.5595, 0.2121], ["O", 0.1304, 0.3069, 0.3776], ["Zn", 0.4902, 0.8817, 0.2593], ["O", 0.3744, 0.8708, 0.1002], ["O", 0.2325, 0.0386, 0.884], ["O", 0.2074, 0.0876, 0.6821], ["Zn", 0.467, 0.2022, 0.8123], ["O", 0.7131, 0.8667, 0.549], ["Zn", 0.9187, 0.2703, 0.1002], ["O", 0.0428, 0.1327, 0.5421], ["Si", 0.0541, 0.3946, 0.306], ["O", 0.9547, 0.5784, 0.8011], ["Si", 0.7267, 0.3239, 0.5084], ["Si", 0.177, 0.9506, 0.4119], ["O", 0.249, 0.9119, 0.3083], ["O", 0.5098, 0.5145, 0.907], ["O", 0.4589, 0.3019, 0.1916], ["O", 0.9465, 0.5587, 0.5827], ["Si", 0.2163, 0.5611, 0.7462], ["Si", 0.9864, 0.502, 0.695], ["O", 0.7648, 0.0743, 0.9879], ["O", 0.3089, 0.8944, 0.7162], ["O", 0.6255, 0.4097, 0.5065], ["O", 0.4968, 0.7795, 0.9379], ["O", 0.9279, 0.3597, 0.9077], ["O", 0.2502, 0.4602, 0.482], ["Si", 0.2414, 0.3324, 0.4467], ["Zn", 0.2284, 0.7834, 0.6325], ["O", 0.4606, 0.2781, 0.963], ["O", 0.578, 0.8296, 0.7419], ["O", 0.7732, 0.332, 0.0407], ["Zn", 0.6717, 0.6628, 0.3882], ["Zn", 0.3877, 0.1741, 0.2866], ["O", 0.5825, 0.4867, 0.7036], ["Si", 0.4578, 0.6376, 0.2502], ["Si", 0.8913, 0.5139, 0.4639], ["Si", 0.9469, 0.2881, 0.7958], ["O", 0.9765, 0.1448, 0.0233], ["O", 0.15, 0.4682, 0.2478], ["O", 0.8758, 0.5408, 0.9985], ["O", 0.7057, 0.2454, 0.4026], ["O", 0.875, 0.1125, 0.3923], ["O", 0.2975, 0.6716, 0.5195], ["O", 0.5024, 0.925, 0.519], ["Si", 0.1751, 0.1323, 0.5611], ["Zn", 0.081, 0.0927, 0.8887], ["O", 0.6061, 0.9379, 0.1497], ["Si", 0.619, 0.9112, 0.4608], ["Zn", 0.4009, 0.4126, 0.8763], ["O", 0.456, 0.5151, 0.513], ["O", 0.6232, 0.8228, 0.3606], ["O", 0.5666, 0.1478, 0.0851], ["Zn", 0.6877, 0.7383, 0.655], ["O", 0.0688, 0.232, 0.7999], ["O", 0.4197, 0.7489, 0.3122], ["O", 0.3242, 0.5283, 0.6762], ["O", 0.3541, 0.2969, 0.3832], ["O", 0.9045, 0.973, 0.5568], ["O", 0.4616, 0.6694, 0.1193], ["O", 0.8519, 0.1958, 0.7841], ["O", 0.2028, 0.6858, 0.2395], ["Si", 0.596, 0.0648, 0.1892], ["Si", 0.5765, 0.5142, 0.5731], ["Si", 0.893, 0.0423, 0.0003], ["Zn", 0.2027, 0.2964, 0.7393], ["O", 0.4193, 0.0605, 0.7615], ["O", 0.837, 0.394, 0.4965], ["O", 0.1735, 0.6831, 0.7396], ["O", 0.6752, 0.031, 0.4324], ["O", 0.7081, 0.8378, 0.9237], ["O", 0.954, 0.9834, 0.8916], ["O", 0.3463, 0.1413, 0.1095], ["Si", 0.9644, 0.6173, 0.9296], ["Si", 0.4496, 0.2244, 0.0827], ["O", 0.1486, 0.9233, 0.0721], ["O", 0.3579, 0.5422, 0.2708], ["Si", 0.7439, 0.1232, 0.3675], ["Zn", 0.6819, 0.2097, 0.9722], ["Zn", 0.2198, 0.8314, 0.1734], ["Zn", 0.4602, 0.4142, 0.3048], ["Zn", 0.8581, 0.8491, 0.8561], ["Zn", 0.7282, 0.9149, 0.0592], ["O", 0.7227, 0.4538, 0.8667], ["O", 0.234, 0.0646, 0.4625]]}, "structure_after_r2scan": {"lattice_angstrom": [[11.949, -0.087, -0.135], [-0.087, 11.967, -0.171], [-0.135, -0.171, 12.382]], "sites_fractional": [["O", 0.8997, 0.947, 0.0862], ["O", 0.5551, 0.5617, 0.3043], ["O", 0.2511, 0.5205, 0.0769], ["O", 0.6599, 0.6605, 0.8297], ["Si", 0.6069, 0.7839, 0.8659], ["O", 0.1626, 0.8408, 0.4939], ["O", 0.6374, 0.1968, 0.813], ["Si", 0.3294, 0.5488, 0.5433], ["Si", 0.9619, 0.0534, 0.4711], ["Zn", 0.2668, 0.747, 0.3838], ["O", 0.726, 0.2469, 0.6211], ["O", 0.229, 0.2601, 0.5572], ["O", 0.8105, 0.5946, 0.4114], ["Si", 0.7983, 0.9349, 0.6264], ["O", 0.0899, 0.6128, 0.9705], ["Si", 0.2916, 0.019, 0.7628], ["O", 0.0395, 0.9846, 0.3884], ["Zn", 0.4679, 0.922, 0.6693], ["O", 0.3537, 0.3091, 0.7771], ["Si", 0.734, 0.1699, 0.7258], ["O", 0.9579, 0.3283, 0.2335], ["O", 0.8262, 0.8335, 0.7057], ["O", 0.2978, 0.7091, 0.9867], ["Si", 0.6149, 0.5297, 0.8306], ["O", 0.6353, 0.634, 0.5576], ["O", 0.0002, 0.4816, 0.3915], ["Si", 0.4171, 0.7543, 0.0412], ["O", 0.1201, 0.4705, 0.7084], ["O", 0.7126, 0.1134, 0.2424], ["O", 0.2585, 0.5261, 0.8673], ["Si", 0.2228, 0.5963, 0.9757], ["Zn", 0.2831, 0.0087, 0.037], ["O", 0.7361, 0.0389, 0.6859], ["O", 0.492, 0.052, 0.2682], ["Si", 0.8193, 0.4302, 0.9508], ["Zn", 0.025, 0.8618, 0.0221], ["O", 0.9389, 0.7544, 0.938], ["O", 0.9305, 0.3776, 0.699], ["Si", 0.2274, 0.5503, 0.2037], ["O", 0.1283, 0.302, 0.3745], ["Zn", 0.4909, 0.8755, 0.255], ["O", 0.3846, 0.8665, 0.1104], ["O", 0.2337, 0.0385, 0.8806], ["O", 0.2116, 0.0971, 0.6841], ["Zn", 0.4704, 0.2043, 0.812], ["O", 0.709, 0.8639, 0.5491], ["Zn", 0.9162, 0.2763, 0.0997], ["O", 0.0441, 0.1361, 0.5454], ["Si", 0.0491, 0.3902, 0.3077], ["O", 0.9518, 0.5806, 0.797], ["Si", 0.7263, 0.3216, 0.5139], ["Si", 0.1672, 0.9437, 0.4144], ["O", 0.2385, 0.9034, 0.3131], ["O", 0.515, 0.5196, 0.9112], ["O", 0.4668, 0.3002, 0.1919], ["O", 0.9479, 0.5572, 0.5833], ["Si", 0.2179, 0.5646, 0.7449], ["Si", 0.9852, 0.5019, 0.6939], ["O", 0.7732, 0.0836, 0.9946], ["O", 0.3024, 0.8959, 0.7083], ["O", 0.6279, 0.4106, 0.5182], ["O", 0.5036, 0.7778, 0.9468], ["O", 0.9305, 0.3661, 0.9054], ["O", 0.2481, 0.4597, 0.4781], ["Si", 0.2422, 0.3293, 0.4429], ["Zn", 0.2176, 0.7818, 0.6255], ["O", 0.4664, 0.2778, 0.9662], ["O", 0.5714, 0.8284, 0.7482], ["O", 0.7744, 0.3392, 0.0355], ["Zn", 0.669, 0.6591, 0.3952], ["Zn", 0.3892, 0.1735, 0.2786], ["O", 0.5754, 0.4941, 0.7073], ["Si", 0.4542, 0.631, 0.2504], ["Si", 0.8932, 0.5102, 0.4649], ["Si", 0.9487, 0.292, 0.7958], ["O", 0.9889, 0.1565, 0.0228], ["O", 0.1414, 0.4579, 0.239], ["O", 0.8748, 0.5496, 0.9927], ["O", 0.6909, 0.2419, 0.4112], ["O", 0.869, 0.1183, 0.4026], ["O", 0.2971, 0.6736, 0.5174], ["O", 0.4978, 0.9207, 0.5211], ["Si", 0.1786, 0.1323, 0.5625], ["Zn", 0.0853, 0.1031, 0.8856], ["O", 0.6158, 0.9327, 0.1508], ["Si", 0.6134, 0.9063, 0.4618], ["Zn", 0.4052, 0.4134, 0.8821], ["O", 0.4549, 0.5143, 0.5149], ["O", 0.6174, 0.8159, 0.3623], ["O", 0.5689, 0.1422, 0.0839], ["Zn", 0.6843, 0.7415, 0.6622], ["O", 0.0731, 0.2394, 0.8001], ["O", 0.4125, 0.7434, 0.3096], ["O", 0.3234, 0.5327, 0.6728], ["O", 0.3544, 0.2949, 0.3781], ["O", 0.9029, 0.9749, 0.558], ["O", 0.4693, 0.6626, 0.1235], ["O", 0.8554, 0.1938, 0.7856], ["O", 0.1969, 0.6783, 0.2318], ["Si", 0.5976, 0.0614, 0.1871], ["Si", 0.575, 0.5161, 0.5792], ["Si", 0.9031, 0.0513, 0.0024], ["Zn", 0.2061, 0.3005, 0.7348], ["O", 0.4224, 0.0586, 0.7641], ["O", 0.8408, 0.3868, 0.4933], ["O", 0.1721, 0.6862, 0.7374], ["O", 0.6695, 0.0254, 0.4292], ["O", 0.7111, 0.852, 0.9219], ["O", 0.9589, 0.9907, 0.8934], ["O", 0.3465, 0.142, 0.1048], ["Si", 0.9629, 0.6233, 0.9228], ["Si", 0.4544, 0.2233, 0.0822], ["O", 0.1595, 0.9165, 0.0702], ["O", 0.3528, 0.5331, 0.261], ["Si", 0.7369, 0.1225, 0.3716], ["Zn", 0.681, 0.211, 0.9706], ["Zn", 0.2261, 0.8269, 0.1745], ["Zn", 0.4642, 0.4118, 0.308], ["Zn", 0.8582, 0.8603, 0.8519], ["Zn", 0.7387, 0.9206, 0.0615], ["O", 0.7234, 0.4529, 0.86], ["O", 0.2326, 0.0548, 0.4701]]}, "run_times": ["r²SCAN and HSE06 on the channel's crystal in our DFT code (4 atoms): 11 s on 16 vCPUs (Intel Xeon).", "melt, quench and vibrations of the glass with PET-MAD, 6 runs (122 atoms): 2,697 to 2,878 s each on 4 vCPUs (AMD EPYC).", "r²SCAN relaxation of the glass in our DFT code, 6 runs (122 atoms): 126 to 571 s each on 16 vCPUs (AMD EPYC).", "levels of the glass in our DFT code, once with HSE06 and twice with dielectric-dependent PBE0, 6 runs (122 atoms): 327 to 567 s each on 16 vCPUs (AMD EPYC, Intel Xeon).", "melt and quench of the insulator on the channel with PET-MAD, 10 runs (307 atoms): 1,372 to 2,188 s each on 16 vCPUs (AMD EPYC, Intel Xeon).", "r²SCAN relaxation of the stack in our DFT code, 10 runs (397 atoms): 341 to 829 s each on 16 vCPUs (AMD EPYC, Intel Xeon)."]}